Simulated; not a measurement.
{"formula": "TiGeTe6", "space_group": "C2/m", "property": "effective masses", "method": {"name": "r²SCAN+rVV10 without spin–orbit coupling or phonons, as the bare bands' conductivity masses, averaged over each edge's carriers at 300 K", "program": "The DFT code and BoltzTraP2 26.3.1", "known_error": "In our tests against HSE06 with spin–orbit coupling, r²SCAN's mean masses were 8% off for the electrons of 12 semiconductors and 13% off for the holes of nine, which were mostly too light."}, "notes": ["A carrier's mass is the harmonic mean over directions.", "The distance to the next band is the least at one k-point, among the states within 0.1 eV of the edge.", "Spin–orbit coupling on its heavy atoms can change the masses markedly.", "Coordinates of k are in the reciprocal axes of the conventional cell."], "caution": "Some of these results are doubtful; see the notes after them.", "structure": {"cell": {"a": 14.289, "b": 3.916, "c": 17.631, "beta": 104.96}, "sites": [["Ti", "4i", 0.2357, 0, 0.2598], ["Ge", "4i", 0.2203, 0, 0.4066], ["Te", "4i", 0.0893, 0, 0.1163], ["Te", "4i", 0.1281, 0, 0.6545], ["Te", "4i", 0.1831, 0, 0.8202], ["Te", "4i", 0.3456, 0, 0.9812], ["Te", "4i", 0.3746, 0, 0.5361], ["Te", "4i", 0.4149, 0, 0.7459]], "relaxed_in": "r²SCAN+rVV10", "starting_structure": "a calculated one from the Materials Project"}, "values": {"electron_mass_mₑ": 0.29, "electron_masses_by_direction_mₑ": {"along b": 0.2, "at 7° from c": 0.23, "at 7° from the normal to the bc plane": 1.1}, "electron_density_of_states_mass_mₑ": 0.59, "effective_density_of_conduction_states_at_300_K_per_cm3": 1.1e+19, "conduction_bottom_at": "near k = (1, 0.19, −0.5)", "distance_to_the_next_conduction_band_eV": 0.27, "hole_mass_mₑ": 0.32, "hole_masses_by_direction_mₑ": {"at 2° from c": 0.19, "along b": 0.26, "at 2° from the normal to the bc plane": 4.9}, "hole_density_of_states_mass_mₑ": 1.5, "effective_density_of_valence_states_at_300_K_per_cm3": 4.8e+19, "valence_top_at": "near k = (0.13, 0.12, −0.03)", "distance_to_the_next_valence_band_eV": 0.16}, "ground_state": {"method": "r²SCAN+rVV10", "program": "dft", "energy_above_hull_meV_per_atom": 0, "magnetic_order": "none"}, "notes_on_the_results": {"notes": ["HSE06 puts the valence top at zone-boundary point k = (0, 0, 0.5), so the holes' masses may differ from these.", "The remaining notes are on the crystal's structure and ground state.", "In r²SCAN+rVV10, a gap as narrow as this crystal's is often half the real one, or less."]}, "run_times": {"this_property": ["r²SCAN+rVV10 single point with band energies, 7 runs (16 atoms, 60 k-points): from 9 s (bands at 2 k-points) to 99 s (bands at 320 k-points) on 16 vCPUs, summing to 4.4 min.", "BoltzTraP2, band interpolation and Boltzmann transport (16 atoms, 6 bands, 767 irreducible k-points): 35 s on 4 vCPUs (AMD EPYC).", "Together these used 72 vCPU-minutes."]}}